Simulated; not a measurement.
{"formula": "Zr4C2As", "space_group": "Cmcm", "property": "plasma frequency and Fermi velocity", "method": {"name": "r²SCAN", "program": "The DFT code and BoltzTraP2 26.3.1", "known_error": "In our tests on 28 metals, its plasma frequencies missed the measured ones by 13% in the median and were mostly too high, most of all in the magnets Fe and FeSn, at 1.7 and 2.6 times the measured."}, "notes": ["BoltzTraP2 interpolated the bands from 420 irreducible k-points. The sums over the Fermi surface are at 300 K, without spin–orbit coupling. The plasma frequency is Drude's, unscreened. All electrons are taken to have one mean free path λ, which isn't calculated. Correlations that make electrons heavier are left out."], "structure": {"cell": {"a": 3.475, "b": 11.195, "c": 11.707}, "sites": [["Zr", "4a", 0, 0, 0], ["Zr", "4c", 0, 0.4277, 0.25], ["Zr", "8f", 0, 0.2644, 0.6074], ["C", "8f", 0, 0.3641, 0.0628], ["As", "4c", 0, 0.1079, 0.25]], "relaxed_in": "r²SCAN", "starting_structure": "a calculated one from the Alexandria database"}, "values": {"plasma_frequency_eV": 2.87, "rms_fermi_velocity_1e5_m_per_s": 4.18, "resistivity_times_mean_free_path_1e-16_ohm_m2": 26.4, "lowest_plasma_frequency_eV": 2.18, "highest_plasma_frequency_eV": 3.52, "resistivity_times_mean_free_path_along_best_axis_1e-16_ohm_m2": 18.5, "resistivity_times_mean_free_path_along_worst_axis_1e-16_ohm_m2": 47.4}, "ground_state": {"method": "r²SCAN", "program": "dft", "energy_above_hull_meV_per_atom": 42, "magnetic_order": "none"}, "notes_on_the_results": {"notes": ["The plasma frequency is 3.52 eV along a, 2.75 along b and 2.18 along c, with a root mean square of 2.87. On their own k-mesh, these sums have 0.29 states per eV and atom at the Fermi level.", "The resistivity times λ is 18.5 × 10⁻¹⁶ Ω m² along a, 26.0 along b and 47.4 along c, with a harmonic mean of 26.4."]}, "run_times": {"this_property": ["r²SCAN single point with band energies, 5 runs (14 atoms, 192 k-points): from 10 s (bands at 68 k-points) to 31 s (bands at 320 k-points) on 16 vCPUs (AMD EPYC), summing to 1.8 min.", "BoltzTraP2, band interpolation and Boltzmann transport, 3 runs (14 atoms, 6 bands): from 3 s (176 irreducible k-points) to 4 s (68 irreducible k-points) on 4 vCPUs (AMD EPYC), summing to 10 s.", "Together these used 29 vCPU-minutes."]}}